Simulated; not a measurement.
{"formula": "Cs2TiBr2F4", "space_group": "I4/mmm", "property": "relaxed structure and formation energy", "method": {"name": "r²SCAN+rVV10", "program": "dft"}, "notes": ["A learned potential took the relaxation's first steps, and DFT finished it. No distortion of lower symmetry was looked for, except any that an order of spins or orbitals brings, so the crystal may be unstable against one.", "The hull is built from a list of measured and predicted phases of these elements, in the same method. Most of those were relaxed by a learned potential and then loosely by DFT, which in a few left the potential's cell as it was.", "In our tests the cohesive energies of 22 transition metals missed by 0.4 eV per atom on average, and a compound carries its elements' errors in proportion.", "The formation energy is relative to bcc Cs, ω-Ti (lower in r²SCAN+rVV10 than its usual form), solid Br₂ and F₂ molecules.", "Our list of phases has no other structure of this formula, so none was compared.", "The gap of a halide in r²SCAN+rVV10 is typically 25 to 35% too narrow, by our tests."], "values": {"formation_energy_eV_per_atom": -2.957, "energy_above_hull_meV_per_atom": 34, "cohesive_energy_eV_per_atom": 4.4, "band_gap_eV": 3.04, "gap_is_direct": false, "least_direct_gap_eV": 3.08, "density_g_per_cm3": 4.2, "volume_Å3_per_atom": 24.15, "magnetic_order": "none", "dimensions_of_bonding": 3, "is_polar": false, "nearest_neighbours_Å": {"Ti–F": 1.86, "Ti–Br": 2.55, "Cs–F": 3.37}, "neighbours": {"Cs": "8 F at 3.37 Å and 4 Br at 3.57 Å", "Ti": "4 F at 1.86 Å and 2 Br at 2.55 Å [TiF₄Br₂ octahedron]", "Br": "1 Ti at 2.55 Å and 4 Cs at 3.57 Å", "F": "1 Ti at 1.86 Å and 4 Cs at 3.37 Å"}, "lowest_mixture_of_other_formulas": [{"formula": "CsTiF5", "space_group": "Pmc2_1", "share_of_atoms": 0.622, "formation_energy_eV_per_atom": -3.651, "structure_is_by_analogy": true}, {"formula": "Cs2TiBr6", "space_group": "Fm-3m", "share_of_atoms": 0.2, "formation_energy_eV_per_atom": -1.765, "structure_is_by_analogy": true}, {"formula": "CsBr", "space_group": "Pm-3m", "share_of_atoms": 0.178, "formation_energy_eV_per_atom": -2.06, "structure_is_from": "the Materials Project"}], "energy_above_that_mixture_meV_per_atom": 34}, "structure": {"cell": {"a": 7.096, "c": 8.634}, "sites": [["Cs", "4d", 0, 0.5, 0.25], ["Ti", "2a", 0, 0, 0], ["Br", "4e", 0, 0, 0.2954], ["F", "8h", 0.185, 0.185, 0]], "relaxed_in": "r²SCAN+rVV10", "before_relaxation": {"source": "a calculated one from the Alexandria database", "space_group": "I4/mmm", "cell": {"a": 7.3, "c": 9.16}, "sites": [["Cs", "4d", 0, 0.5, 0.25], ["Ti", "2a", 0, 0, 0], ["Br", "4e", 0, 0, 0.2823], ["F", "8h", 0.1816, 0.1816, 0]]}}, "notes_on_the_results": {"notes": ["No moments survive from a start with parallel spins.", "The band gap is indirect, from Γ to the zone-boundary point k = (0.5, 0.5, 0). The least direct gap lies at Γ. Here k is in the reciprocal axes of the conventional cell."], "on_the_method": {"known_error": "On compounds with a large volume per atom in our tests, it missed measured formation enthalpies by 0.06 eV per atom and volumes by 1.7% on average. Its competing phases and elements may have used any of our builds. Put on one zero, their energies agreed within 0.13 meV per atom in nine of ten, but about one magnetic run in fifty ended in another state."}}, "run_times": {"relaxation_and_ground_state": ["The learned potential PET-MAD, first guess at the structure, which DFT may not use (9 atoms): 13 s on 4 vCPUs (AMD EPYC).", "r²SCAN+rVV10 single point, 2 runs (9 atoms): 12 s (192 k-points) and 19 s (75 k-points, spin-polarised) on 4 vCPUs (Intel Xeon).", "r²SCAN+rVV10 relaxation (9 atoms, 75 k-points, 6 steps): 16 s on 4 vCPUs (Intel Xeon).", "r²SCAN+rVV10 single point with band energies, 2 runs (9 atoms, 75 k-points): 11 s (bands at 14 k-points) and 16 s (bands at 36 k-points) on 4 vCPUs (Intel Xeon).", "Together these used 5.8 vCPU-minutes."]}}